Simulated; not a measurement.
{"property": "XPS core-level shifts at a defect", "host": "wurtzite AlN", "formula": "AlN", "space_group": "P6_3mc", "defect": "Be on a site of Al next to a vacancy of N", "symbol": "Be_Al–v_N(0)", "charge": 0, "series": ["Core-level shifts of Be in wurtzite AlN", "Core-level shifts of the host's atoms around a guest on a site of Al next to a vacancy of N in wurtzite AlN"], "method": "Every value is calculated by DFT, and not measured, in the plane-wave PAW program VASP 6.6.1. The cell has 160 sites, on a lattice from r²SCAN in our DFT code, with one mean-value k-point, a cutoff of 410 eV and the PAW files Al_GW, Be_GW and N. The start is the lowest state of this charge in an earlier search of many sites, shapes and spins, in r²SCAN and HSE06. Its relaxation is in the meta-GGA r²SCAN, as a closed shell. That state's bonds, charges and core levels are used to choose at most three atoms, within 5.5 Å of the defect. On that structure, r²SCAN, the screened hybrid HSE06 and the GGA PBEsol give each one's binding energy as the difference of two total energies (ΔSCF), without and with a whole core hole. Its electron leaves the cell, the valence electrons relax, and the atoms and the other core electrons are held. The hole has no spin, and there is no spin–orbit coupling. Such an energy holds a constant of the PAW file, so only its shift is given, from a reference in the same supercell. Our own code aligns each cell with the perfect one by its far atoms' core levels, and takes out the potential of a charged defect's images, as Kumagai and Oba's point charges (Phys. Rev. B 89, 195205) in the crystal's calculated static permittivity. Bader charges are from critic2, with the smooth valence density summed in the whole density's basins, so they can differ from all-electron ones. The warm-ups start from neutral atoms' density, which in a charged cell draws a harmless warning from VASP's mixer (BRMIX).", "definitions": "A positive shift is to a higher binding energy. It's that between two peaks of one sample, with one Fermi level, in the limit of few defects. A defect that moves the Fermi level also moves all the peaks together, which isn't counted. A charged defect's own potential is counted, with no screening by free carriers or by a nearby defect of the other sign. The initial-state part is from the Kohn–Sham core level in the ground state, and the screening part is the rest, which is negative where the electrons screen the hole better than at the reference. The final state is the one that an SCF with a closed shell reached, and there are no satellites, widths or intensities. Few atoms lie beside a dilute defect, so a shift doesn't show that its peak could be seen. A small v is a vacancy.", "lab_check": "This method missed its lab check, whose mark was a mean miss of 25%. On 36 shifts of a host's atom with one or two known bonds changed, r²SCAN's mean miss was 0.63 eV, or 56% of the measured shifts' mean size (59% in HSE06 and 52% in PBEsol). Of the 34 that were measured at 0.3 eV or more, it gave 33 the right sign and 1 almost no shift, but it gave the smaller shift of Si–H in silicon the wrong sign. All are lines of O, C, Si, Ge or As, so no metal's line was checked, and none was measured at a lone defect in a bulk crystal. They are of the same bond at a surface, at an interface or in a film, where its strain, screening and charge differ. Our shift was too large in 13 of the 14 where our defect was charged (mostly O–H), and too small in 15 of the 22 where it was neutral. On 6 shifts between two forms of a guest, mostly in heavily doped or implanted samples, r²SCAN's mean miss was 2.55 eV (89%), with every sign right. Most of that miss is from two shifts in SiO₂ between forms of opposite charge, which it made about 2.5 times too large.", "known_error": "In our tests in r²SCAN, a cell about twice as large moved 35 shifts at 16 charged defects by a mean 0.02 eV (1.5% of their mean size) and at most 0.08, and 12 shifts at 6 neutral ones by a mean 0.04 eV (6%) and at most 0.15, at a deep defect in silicon. A cutoff of 600 eV with harder PAW files for the light elements moved 20 shifts by a mean 0.01 eV (0.7%). Like atoms' core levels in the perfect cells differ by up to 0.04 eV, and mostly by under 0.01, so a shift of under 0.1 eV means little. Searching 61 defects again, with three times the random moves, found a lower state at 7 of their 183 stable charges (4%).", "notes": ["Any electrons in the empty site are counted in its neighbours' Bader charges, and can be shared out unevenly among like atoms, so only their sum is reliable.", "For Be 1s, r²SCAN's initial-state shifts are rough, and so are its screening parts. The whole shifts aren't affected.", "In our tests on a few gas molecules, the frozen core of this PAW file for Al put two Al 2p shifts a mean 0.15 eV (12%) off all-electron ΔSCF's in PySCF."], "lines": [{"line": "Be 1s", "atom": "Be1", "which": "the defect's own Be", "neighbours_in_r²SCAN": "3 N at 1.71 Å", "Bader_charge_in_r²SCAN_e": 1.68, "against": "the line of Be_Al(-1) in the same crystal", "shift_eV": {"r²SCAN": 0.69, "HSE06": 0.72, "PBEsol": 0.66}, "agreement_between_methods": "The three methods agree on the sign. They span 0.06 eV, or 9% of their mean size.", "alignment_and_images_included_in_r²SCAN_eV": 0.38, "reference_sites_in_r²SCAN": [{"neighbours": "4 N at 1.83 to 1.84 Å", "Bader_charge_e": 1.7}]}, {"line": "N 1s", "atom": "N2", "which": "the N whose bonds the defect changes most, or one of several such, which is on or near a site of its own, 1.7 Å from the nearest part of the defect", "neighbours_in_r²SCAN": "1 Be at 1.71 Å and 3 Al at 1.88 Å", "Bader_charge_in_r²SCAN_e": -2.42, "against": "the line of N in the perfect crystal", "shift_eV": {"r²SCAN": -0.23, "HSE06": -0.22, "PBEsol": -0.21}, "agreement_between_methods": "The three methods agree on the sign. They span 0.02 eV, or 9% of their mean size.", "parts_in_r²SCAN_eV": {"initial_state": -0.17, "screening": -0.06}, "alignment_and_images_included_in_r²SCAN_eV": -0.09, "reference_sites_in_r²SCAN": [{"neighbours": "4 Al at 1.89 to 1.90 Å", "Bader_charge_e": -2.4}]}, {"line": "Al 2p", "atom": "Al5", "which": "the Al whose bonds the defect changes most, or one of several such, which is on or near a site of its own, 1.9 Å from the nearest part of the defect", "neighbours_in_r²SCAN": "3 N at 1.89 to 1.90 Å", "Bader_charge_in_r²SCAN_e": 1.81, "against": "the line of Al in the perfect crystal", "shift_eV": {"r²SCAN": 0.03, "HSE06": 0.1, "PBEsol": 0.08}, "agreement_between_methods": "The three methods agree that it's within 0.1 eV of zero. They span 0.07 eV.", "parts_in_r²SCAN_eV": {"initial_state": 0.47, "screening": -0.44}, "alignment_and_images_included_in_r²SCAN_eV": -0.09, "reference_sites_in_r²SCAN": [{"neighbours": "4 N at 1.89 to 1.90 Å", "Bader_charge_e": 2.4}]}], "structure_in_r²SCAN": {"shape": "One Be lies 0.41 Å from a 4-fold site of Al, with 3 N at 1.71 Å. A 4-fold site of N is empty, 2.30 Å from the Be.", "largest_force_eV_per_Å": 0.02, "triplet_above_the_closed_shell_at_this_structure_and_k_point_eV": 3.21, "nearest_and_most_shifted_atoms": {"columns": "atom, x, y and z (Å from the defect's middle), Bader charge (e), and initial-state shift (eV; Al 2p, Be 1s and N 1s) from its own site in the perfect crystal, or for one of the defect's own atoms from its reference", "rows": ["Be1 0.942 0.544 0.372 +1.68 +0.50", "N2 0.640 0.368 2.049 -2.42 -0.17", "N3 2.121 -0.484 -0.326 -2.42 -0.15", "N4 0.644 2.081 -0.326 -2.42 -0.16", "Al5 -2.488 0.312 0.185 +1.81 +0.47", "Al6 -0.975 -2.312 0.186 +1.84 +0.47", "Al7 -0.966 -0.557 -2.262 +1.97 +0.47", "Al8 3.717 0.362 0.223 +2.40 -0.08", "Al9 2.174 3.042 0.221 +2.40 -0.08", "Al10 0.620 2.141 2.686 +2.40 -0.09", "Al11 2.166 -0.534 2.689 +2.40 -0.09", "N12 -2.479 0.343 2.085 -2.40 +0.13", "N13 -0.943 -2.319 2.086 -2.40 +0.13", "N14 0.581 0.336 -2.843 -2.40 +0.06", "Al15 -0.902 -0.521 2.663 +2.40 -0.02", "Al16 2.140 -0.525 -2.220 +2.40 -0.04", "N17 -0.953 -2.343 -2.854 -2.40 +0.15", "N18 -2.507 0.346 -2.855 -2.40 +0.15"]}, "references": {"Be_Al(-1)": "One Be lies on a 4-fold site of Al, with 4 N at 1.83 to 1.84 Å."}, "primitive_cell_Å": ["3.1071 0.0000 0.0000", "-1.5536 2.6908 0.0000", "0.0000 0.0000 4.9789"], "supercell_matrix": [[-4, 0, 0], [1, -2, 2], [2, 5, 0]], "nearest_image_Å": 12.4}, "run_times": ["r²SCAN relaxation in VASP, with core levels and a triplet's single point, 2 runs (159 to 160 atoms): 371 to 482 s each on 16 vCPUs (AMD EPYC, Intel Xeon).", "r²SCAN relaxation of the perfect cell in VASP, with core levels (160 atoms): 205 s on 16 vCPUs (AMD EPYC).", "r²SCAN single point in VASP, and its Bader charges in critic2, 3 runs (159 to 160 atoms): 194 to 406 s each on 16 vCPUs (AMD EPYC).", "r²SCAN single points without a core hole and with each, in VASP, from a semilocal warm-up, 4 runs (159 to 160 atoms): 252 to 436 s each on 16 vCPUs (AMD EPYC, Intel Xeon).", "HSE06 single point without a core hole, in VASP, from a semilocal warm-up, 3 runs (159 to 160 atoms): 310 to 627 s each on 16 vCPUs (AMD EPYC, Intel Xeon).", "HSE06 single point with a core hole, in VASP, from a semilocal warm-up, 6 runs (159 to 160 atoms): 383 to 670 s each on 16 vCPUs (AMD EPYC, Intel Xeon).", "PBEsol single points without a core hole and with each, in VASP, from a semilocal warm-up, 4 runs (159 to 160 atoms): 89 to 221 s each on 16 vCPUs (AMD EPYC, Intel Xeon).", "PBEsol single point without a core hole, in VASP, from a semilocal warm-up (160 atoms): 59 s on 16 vCPUs (Intel Xeon)."]}